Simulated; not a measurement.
{"formula": "BaRh4Sb12", "space_group": "Im-3", "property": "Bader charges", "method": {"name": "r²SCAN+rVV10, with Bader's analysis of the density", "program": "our DFT code", "known_error": "In our tests on over 100 crystals, our DFT code's and VASP's mean charges of an element differed by 0.01 e in the median, and by about 0.3 e at most, in perchlorates, where our DFT code's match a calculation with all the electrons."}, "notes": ["A Bader charge is not an oxidation state: in a salt it's usually smaller, and in an alloy it also counts how the atoms share the space.", "Our own script averages the atoms' charges, and gives any maximum of the density on a bond between two like atoms of a non-metal or metalloid to those atoms.", "Electrons between the atoms, as in an electride, count as an atom's unless the density has a maximum there.", "The values leave out spin–orbit coupling."], "structure": {"cell": {"a": 9.377}, "sites": [["Ba", "2a", 0, 0, 0], ["Rh", "8c", 0.25, 0.25, 0.25], ["Sb", "24g", 0, 0.1577, 0.3441]], "relaxed_in": "r²SCAN+rVV10", "starting_structure": "a calculated one from the Alexandria database"}, "values": {"mean_charges_e": {"Ba": 1.27, "Rh": -0.62, "Sb": 0.1}, "mean_basin_volumes_Å3": {"Ba": 25.4, "Rh": 19.7, "Sb": 25.7}}, "ground_state": {"method": "r²SCAN+rVV10", "program": "our DFT code", "energy_above_hull_meV_per_atom": 12, "magnetic_order": "none"}, "run_times": {"this_property": ["Our DFT code, r²SCAN+rVV10 single point with Bader charges (17 atoms, 6×6×6 k-mesh): 19 s on 16 vCPUs (Intel Xeon)."]}}